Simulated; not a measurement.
{"formula": "Ti6Al2Ge", "space_group": "P-62m", "property": "electric field gradients and quadrupole couplings", "method": {"name": "r²SCAN", "program": "dft", "known_error": "In our tests on 74 crystals, none a known magnet or with a U, 83 quadrupole couplings lay typically 10% from the measured ones, but small ones can be far off, and in four salts with nearly degenerate d orbitals Fe's Mössbauer splittings were mostly 1.6 to 3 times too large."}, "notes": ["The gradients are for atoms at rest. Vzz is the tensor's principal value of largest size. A coupling is the size of eQVzz/h, for the isotope's tabulated quadrupole moment Q (Stone, IAEA, INDC(NDS)-0833, 2021). A site's number counts its element's sites in the structure's order.", "The remaining notes are on the crystal's structure and ground state.", "r²SCAN can give a metal moments that are too large, or that the real one lacks, and can choose the wrong order."], "caution": "Some of these results are doubtful; see the notes after them.", "structure": {"cell": {"a": 7.289, "c": 3.28}, "sites": [["Ti", "3f", 0.2698, 0, 0], ["Ti", "3g", 0.6094, 0, 0.5], ["Al", "2c", "1/3", "2/3", 0], ["Ge", "1b", 0, 0, 0.5]], "relaxed_in": "r²SCAN", "starting_structure": "a calculated one from the Alexandria database"}, "values": {"sites": {"Ti1": {"Vzz_1e21_V_per_m2": 1.18, "asymmetry": 0.36, "isotope": "49Ti", "quadrupole_coupling_size_MHz": 7.06, "highest_NQR_line_MHz": 1.49}, "Ti2": {"Vzz_1e21_V_per_m2": -4.03, "asymmetry": 0.41, "isotope": "49Ti", "quadrupole_coupling_size_MHz": 24.0, "highest_NQR_line_MHz": 5.06}, "Al": {"Vzz_1e21_V_per_m2": 3.33, "asymmetry": 0.02, "Vzz_axis": "along c", "isotope": "27Al", "quadrupole_coupling_size_MHz": 11.8, "highest_NQR_line_MHz": 3.54}, "Ge": {"Vzz_1e21_V_per_m2": -0.7, "asymmetry": 0.08, "isotope": "73Ge", "quadrupole_coupling_size_MHz": 3.32, "highest_NQR_line_MHz": 0.554}}}, "ground_state": {"method": "r²SCAN", "program": "dft", "energy_above_hull_meV_per_atom": 51, "magnetic_order": "antiferromagnetic"}, "notes_on_the_results": {"notes": ["By Löwdin's projections, Al's p orbital along the axis of Vzz holds 0.77 electrons, and the two across it 0.98 each on average. These counts move charge from anions to cations, so they compare only between sites with like neighbours, and to about 0.03 electron. In our tests such counts followed large changes of a gradient, but not always those of about 10%.", "At Ti1, Ti2 and Ge, a coarser mesh of k-points may change the gradient by up to a quarter, or by 0.04 × 10²¹ V/m² where it is small.", "The gradients are those of the magnetic state, whose order, uneven filling of the orbitals or slight distortion can give a site a gradient or an asymmetry that the structure's symmetry forbids. Where it makes a site's atoms differ, the largest is given. Vzz runs from −0.67 to +1.18 at Ti1 and from −4.03 to −3.73 at Ti2. An NQR line leaves out the hyperfine field of that order, which would split it.", "The remaining notes are on the crystal's structure and ground state.", "In its magnetic order, a distortion strains the crystal by up to 0.3%, which is averaged out in the structure that is given."]}, "run_times": {"this_property": ["r²SCAN single point with electric field gradients, 2 runs (18 atoms, spin-polarised): 68 s (300 k-points) and 2.8 min (720 k-points) on 16 vCPUs (AMD EPYC).", "r²SCAN single point (18 atoms, 512 k-points, spin-polarised): 2.0 min on 16 vCPUs (AMD EPYC).", "Together these used 94 vCPU-minutes."]}}